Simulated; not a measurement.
{"step": "Al(CH3)3* → Al(CH3)2* + CH3*", "covered_by": "Al*, 8 in the cell, or 5.9 a nm²", "face": "Ru(10-15)", "about": "Part of a network of reactions for the thermal atomic layer deposition of Ru on itself. The slab was cut from the crystal at rev-vdW-DF2's lattice (a = 2.711, c = 4.276 Å), and is 7.2 Å thick, with its lowest 50% of atoms held. It has narrow (0001) terraces, between steps of both close-packed sorts. In rev-vdW-DF2's tests of this slab with Cl, CO and an adatom, a finer k-mesh than the energies' moved an energy of adsorption by up to 0.01 eV (0.6%), a wider cell (where the site was the same) by 0.01 eV (0.6%), and more held layers by 0.13 eV (7.0%), where the percentages are of those energies' mean size.", "method": "Plane-wave PAW DFT in our DFT code. rev-vdW-DF2 made the structures and vibrations, from starts that learned potentials proposed, and r²SCAN+rVV10, optB88-vdW and RPBE are single points on those structures. optB88-vdW is close kin to rev-vdW-DF2, so their agreement shows little. RPBE has no dispersion, so it binds large fragments too weakly, to the slab and to each other. A star marks what is adsorbed. Energies are electronic, with no zero-point energy unless they say so. PET-MAD ran with D3 dispersion. The slab is Ru80, with its lowest 40 atoms held, in a cell of 1.35 nm² by 25 Å, with a dipole correction. Its k-mesh is 2×2 shifted for structures and 3×3 for energies, which are extrapolated from a Gaussian smearing of 0.2 eV. Each energy had a search for lower electronic states. rev-vdW-DF2's also tested for a magnet, and the other methods have spin only where it found one. In a bond or a structure the slab's atoms are marked (s) and the layer's (l), and z is from the slab's highest atom under the layer alone. Atoms count as bonded within 1.22 times the sum of their covalent radii plus 0.1 Å, and hollows of different stacking aren't told apart. Wavenumbers are with the slab held still, so by the reduced mass the stretch of a bond to one of its atoms is too low, by up to about half where that atom is much the lighter. The layer is held still too, so the stretch of a heavy atom's bond to one of its light atoms can be several times too low. The layer serves as the surface. Its atoms stay near their places in the lowest arrangement found in which all touch the slab, and none of the slab's moves by over about 1.8 Å. Each energy is taken against that layer alone. Whatever the equation names is added to the whole layer. Whether such a layer would form, or last at a process's temperature, isn't tested here. Each reactant and product is at its lowest found, in a cell of its own with the whole layer.", "the_layer_alone_in_rev-vdW-DF2": {"copies_by_their_bonds": {"Al to 5 Ru": 8}, "contacts_of_bonding_length_between_copies": {"Al–Al": 8}}, "search": "The learned potential PET-MAD began 18 scans and 40 guesses with the bonds half made, and refined the lowest. DFT tried 4 of its lowest paths, and a lower one may exist. Moves between sites are taken to be faster than the step.", "known_errors": ["Against 15 barriers of small molecules on Ru, Rh, Ir and NiAl, derived from measurements (three are those of functionals that match molecular beams, one of them RPBE), the mean absolute error was 0.41 eV (46% of the mean size) in rev-vdW-DF2, 0.50 (55%) in r²SCAN+rVV10, 0.35 (39%) in optB88-vdW and 0.16 (18%) in RPBE. On average rev-vdW-DF2 put the 7 from the gas 0.56 eV (77%) too low, the 5 splittings on the surface 0.29 eV (31%) too low and the 3 recombinations 0.28 eV (22%) too high. In rev-vdW-DF2, 29 differences between them of over 0.2 eV (0.87 on average) were 58% off, and 86% had the right sign. So rev-vdW-DF2 missed our pass mark (0.2 eV and 25%, with differences under 50% off and 85% right in sign). RPBE met it. Trends between faces are barely tested. No measured case had a halogen, a precursor or a large ligand, or was on Mo or a silicide.", "In all 26 whole reactions that were checked against tabulated enthalpies (of metal halides, carbonyls and RuO₄), all four methods put the way from the gaseous precursor to the film too far uphill, by a mean 1.6 to 1.9 eV a molecule (47% to 57% of the mean size). Their spread doesn't show this error, and how it's shared among the steps is unknown.", "That check is of clean faces. Among spectators only two values were checked, water's binding among O on Ru and CO's barrier to burning among O on Rh (with 0.44 of a layer, against the measured 0.5), and the mean absolute error was 0.18 eV (20% of the mean size) in rev-vdW-DF2, 0.33 (37%) in r²SCAN+rVV10, 0.18 (21%) in optB88-vdW and 0.27 (30%) in RPBE. These are too few for a pass.", "A lower arrangement may exist. A fragment that is no step's reactant has seldom had such a start.", "Of 161 random states and tops on covered faces, a search twice as long from another seed found one lower by over 0.1 eV for 29 (18%), by 1.12 eV at most, and only a higher one for 25. It found one for 1 of the 2 that had none.", "In 14 random cases with no spin in the narrower cells, VASP's r²SCAN+rVV10 gave the saddles' heights over their two ends within 0.008 eV of this program's on average (1.0% of their mean size), and 0.04 eV at worst."], "outcome": "On the lowest proposed path DFT found no saddle, and its start relaxed straight to the products. The top is no stationary point: DFT relaxed it with its reacting coordinates held where PET-MAD's path was highest, and with springs on any other bond within the adsorbate that was about to part.", "top_above_the_reactants_eV": {"covered": {"rev-vdW-DF2": 0.12, "r²SCAN+rVV10": 0.1, "optB88-vdW": 0.13, "RPBE": -0.02, "range": "0.15 eV, of values near zero (0.03 eV without RPBE)"}}, "top_above_the_free_molecule_eV": {"covered": {"rev-vdW-DF2": -1.79, "r²SCAN+rVV10": -2.16, "optB88-vdW": -1.69, "RPBE": -0.59, "range": "1.57 eV, 101% of their mean size (0.47 eV without RPBE)", "signs": "agree"}}, "rates": {"about": "By transition-state theory, at kT/h over the highest in free energy of the top and the two sides, with no tunnelling, diffusion or count of equivalent paths. Where two fragments meet, a constant is per site, and is to be multiplied by both coverages. The adsorbate's atoms vibrate harmonically on a rigid slab, with imaginary modes and those under 50 cm⁻¹ raised to that, which understates the entropy of what is loosely bound. They leave out the layer's own vibrations and the entropy of its arrangements. The products apart have no energy here, so no rise to them is counted.", "°C": [200, 300, 400], "forward": {"rev-vdW-DF2_zero_point_change_to_the_top_eV": 0.02, "rev-vdW-DF2_prefactor_over_the_top_at_300_°C_per_s": "7.7e+12", "log10_rate_constant_per_s": {"rev-vdW-DF2": [11.3, 11.6, 11.8], "r²SCAN+rVV10": [11.5, 11.8, 12.0], "optB88-vdW": [11.3, 11.6, 11.8], "RPBE": [12.8, 12.9, 12.9], "range": [1.5, 1.3, 1.1], "range_without_RPBE": [0.2, 0.2, 0.2]}}, "from_the_gas": {"about": "Of an ideal gas that is trapped at every collision, and then either leaves or takes this step, on 15 sites a nm².", "collisions_per_site_and_s_at_10_Pa": [9500.0, 8600.0, 8000.0], "log10_chance_per_collision": {"rev-vdW-DF2": [0.0, 0.0, 0.0], "r²SCAN+rVV10": [0.0, 0.0, 0.0], "optB88-vdW": [0.0, 0.0, 0.0], "RPBE": [-0.3, -1.0, -1.5], "range": [0.3, 1.0, 1.5], "range_without_RPBE": [0.0, 0.0, 0.0]}}}, "in_rev-vdW-DF2": {"apart": {"Al(CH3)3*": "Al to 1 Al and 3 Ru; C to 1 Al"}, "along_the_path": {"top": {"eV_against_the_top_on_the_structures_mesh": 0.0, "parting_Al1–C10_Å": 2.5, "bonded": "Al to 2 Al and 3 Ru; C to 1 Al (×2)"}, "after": {"eV_against_the_top_on_the_structures_mesh": -0.6, "parting_Al1–C10_Å": 4.04, "bonded": "Al to 3 Ru; C to 1 Al (×2)"}}, "at_the_top": {"bonds_to_the_slab_Å": {"Al1–Ru(s)": [2.62, 2.63, 2.71], "Al1–Al(l)": [2.77, 2.81], "C2–Al(l)": [2.1], "C10–Al(l)": [2.08]}, "own_bonds_Å": {"Al1–C2": 2.41, "Al1–C6": 2.0, "Al1–C10": 2.5}, "bader_charge_e": -0.4, "bader_charges_e": {"Al1": 1.88, "C2": -0.83, "C6": -0.7, "C10": -0.78}, "work_function_eV": {"the_layer_alone": 4.54, "with_it": 4.18}, "wavenumbers_cm-1": "35 70 75 96 112 139 161 171 172 245 265 316 385 403 546 561 580 604 627 641 654 1185 1188 1209 1350 1366 1377 1380 1394 1405 2831 2904 2907 2933 2965 2984 2992 2997 3000", "structure_Å": "Al1 0.00 0.00 1.49; C2 1.68 -1.30 2.64; H3 1.38 -2.36 2.69; H4 2.67 -1.18 3.10; H5 1.01 -0.77 3.33; C6 -1.45 -0.20 2.85; H7 -2.48 -0.28 2.44; H8 -1.48 0.67 3.53; H9 -1.30 -1.13 3.42; C10 1.39 1.73 2.64; H11 1.15 2.81 2.70; H12 0.56 1.27 3.19; H13 2.29 1.53 3.23; Ru(s) -0.26 1.37 -0.74; Ru(s) 0.03 -1.35 -0.76; Ru(s) -2.30 -0.22 0.06; Al(l) 2.11 1.67 0.69; Al(l) 2.41 -1.11 0.68"}}, "notes": ["On the clean face's lowest proposed path DFT found no saddle, as it only falls towards the products, so there is no top to compare.", "Past the top further bonds part, to give Al(CH3)* + 2 CH3*, so the path doesn't end at the equation's products."], "doubts": ["Some of these results are doubtful; see the notes after them."], "notes_on_the_results": {"doubts": ["In rev-vdW-DF2 3 of 5 starts of Al(CH3)3* didn't stay as they were. The lowest of those became Al(CH3)* + 2 CH3*, 0.64 eV below the given state, which may be short-lived.", "On PET-MAD 63 of 112 starts of Al(CH3)3* broke up, so it may split as it lands. Its state is only the lowest that stayed whole.", "In rev-vdW-DF2 3 of 4 starts of Al(CH3)3* on the clean face didn't stay as they were. The lowest of those became Al(CH3)* + 2 CH3*, 1.38 eV below the given state, which may be short-lived.", "On PET-MAD 24 of 112 starts of Al(CH3)3* on the clean face broke up, so it may split as it lands. Its state is only the lowest that stayed whole."]}, "run_times": ["a search for a fragment's layers with the learned potential PET-MAD (108 atoms): 1,290 s on 16 vCPUs (AMD EPYC).", "anneals by molecular dynamics, and relaxations with a learned potential, and not DFT (88 atoms): 101 s on one shared H100.", "relaxations with a learned potential, and not DFT (88 atoms): 2 s on one shared H100.", "rev-vdW-DF2 relaxation of a slab in our DFT code, 2 runs (88 atoms): 62 to 69 s each on 16 vCPUs (AMD EPYC).", "rev-vdW-DF2 single point on a slab in our DFT code, with a search for lower electronic states, 4 runs (88 to 101 atoms): 132 to 1,212 s each on 16 vCPUs (AMD EPYC, Intel Xeon).", "a search for a fragment's poses with the learned potential PET-MAD (101 atoms): 1,681 s on 16 vCPUs (AMD EPYC).", "a search for a step's saddles with the learned potential PET-MAD (101 atoms): 1,104 s on 16 vCPUs (AMD EPYC).", "rev-vdW-DF2 search for a saddle and its ends in our DFT code, with the learned potential PET-MAD choosing the steps (101 atoms): 2,007 s on 16 vCPUs (AMD EPYC).", "r²SCAN+rVV10 single point on a slab in our DFT code, with a search for lower electronic states, 2 runs (88 to 101 atoms): 212 to 269 s each on 16 vCPUs (AMD EPYC, Intel Xeon).", "optB88-vdW single point on a slab in our DFT code, with a search for lower electronic states, 2 runs (88 to 101 atoms): 69 to 74 s each on 16 vCPUs (AMD EPYC).", "RPBE single point on a slab in our DFT code, with a search for lower electronic states, 2 runs (88 to 101 atoms): 53 to 65 s each on 16 vCPUs (AMD EPYC).", "rev-vdW-DF2 force constants of an adsorbate by finite differences in our DFT code, 3 runs (101 atoms): 550 to 834 s each on 16 vCPUs (AMD EPYC)."]}